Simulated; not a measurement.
{"formula": "Ag2Sn2Bi", "space_group": "P4/mbm", "property": "electric field gradients and quadrupole couplings", "method": {"name": "r²SCAN", "program": "dft", "known_error": "In our tests on 74 crystals, 83 quadrupole couplings of various elements lay typically 10% from the measured ones, and within 25% four times in five, though small ones can be far off."}, "notes": ["The gradients are for atoms at rest. Vzz is the tensor's principal value of largest size. A coupling is the size of eQVzz/h, for the isotope's tabulated quadrupole moment Q (Stone, IAEA, INDC(NDS)-0833, 2021, and for Bi arXiv:2503.19488). The gradients are calculated with harder PAW data than usual, which can change the gradients at elements other than Bi by about a tenth.", "Spin–orbit coupling is left out, which can move the gradients at and beside Sn and Bi. In our tests it moved some heavy elements' by next to nothing, and Bi's in Bi₂Se₃ by over half.", "The remaining notes are on the crystal's structure and ground state.", "r²SCAN puts grey tin, the reference for Sn, about 0.1 eV per atom too far below white tin, the metal (against the real difference in Mehl et al., arXiv:2010.07168). So a metal's formation energy can be about 0.1 eV too high for each Sn atom, as our fit to measured intermetallics also finds, with a wide scatter. That changes its energy above the hull only where elemental Sn is a competing phase."], "caution": "Some of these results are doubtful; see the notes after them.", "structure": {"cell": {"a": 8.278, "c": 3.503}, "sites": [["Ag", "4g", 0.1253, 0.6253, 0], ["Sn", "4h", 0.332, 0.832, 0.5], ["Bi", "2a", 0, 0, 0]], "relaxed_in": "r²SCAN", "starting_structure": "a calculated one from the Alexandria database"}, "values": {"sites": {"Ag": {"Vzz_1e21_V_per_m2": -3.0, "asymmetry": 0.93}, "Sn": {"Vzz_1e21_V_per_m2": -8.77, "asymmetry": 0.42}, "Bi": {"Vzz_1e21_V_per_m2": -3.68, "asymmetry": 0.0, "Vzz_axis": "along c (towards a neighbouring Bi)", "isotope": "209Bi", "quadrupole_coupling_size_MHz": 37.5, "highest_NQR_line_MHz": 6.26}}}, "ground_state": {"method": "r²SCAN", "program": "dft", "energy_above_hull_meV_per_atom": 199, "magnetic_order": "none"}, "notes_on_the_results": {"notes": ["At Bi, a coarser mesh of k-points changes the gradient by 16%.", "By Löwdin's projections, Bi's p orbital along the axis of Vzz holds 1.00 electrons, and the two across it 1.05 each on average. These counts move charge from anions to cations, so they compare only between sites with like neighbours, and to about 0.03 electron. In our tests an imbalance of under 0.2 electron followed the gradient poorly.", "At Ag and Sn, a coarser mesh of k-points may change the gradient by up to a quarter, or by 0.04 × 10²¹ V/m² where it is small.", "Where the asymmetry is near 1, Vzz's sign and axis say little."]}, "run_times": {"this_property": ["r²SCAN single point with electric field gradients, 2 runs (10 atoms, 800 eV cutoff): 43 s (792 k-points) and 64 s (1,568 k-points) on 16 vCPUs (Intel Xeon).", "r²SCAN single point (10 atoms, 350 k-points): 53 s on 4 vCPUs (Intel Xeon).", "Together these used 32 vCPU-minutes."]}}